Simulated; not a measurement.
{"formula": "La5Ru2", "space_group": "C2/c", "property": "vacancy", "of": {"defect": "La vacancy", "site": ["La", "8f", 0.2145, 0.0709, 0.3309], "charge": 0}, "method": {"name": "r²SCAN supercell, relaxed in a fixed cell", "program": "dft", "known_error": "In 25 pure metals the vacancy's energy was 0.3 eV from the measured one on average and up to 1.1 eV off; no alloy or metallic compound was checked, and of magnetic compounds only two oxides, whose O vacancies were 0.3 and 0.9 eV too high."}, "notes": ["It is in a supercell of 56 atoms that repeats every 10.0 Å.", "In the compound the chemical potential of La is at most its element's, and wherever it is lower, the vacancy costs less by as much.", "An element's sites are numbered in the order in which the structure lists them."], "structure": {"cell": {"a": 16.896, "b": 6.849, "c": 7.305, "beta": 93.37}, "sites": [["La", "4e", 0, 0.073, 0.25], ["La", "8f", 0.0929, 0.3856, 0.8955], ["La", "8f", 0.2145, 0.0709, 0.3309], ["Ru", "8f", 0.1103, 0.2241, 0.5855]], "relaxed_in": "r²SCAN", "starting_structure": "a calculated one from the Materials Project"}, "values": {"formation_energy_with_its_atom_put_in_its_element_eV": 1.86, "the_same_with_no_atom_moved_eV": 2.6, "element_as": "double hcp La (space group P6_3/mmc)", "change_of_net_moment_muB": 0.0}, "ground_state": {"method": "r²SCAN", "program": "dft", "energy_above_hull_meV_per_atom": 6, "magnetic_order": "none"}, "notes_on_the_results": {"notes": ["Of the sites that DFT relaxed, the cheapest is La3.", "Relaxing moves the nearest atoms: 3 Ru by 0.15 to 0.38 Å outwards.", "A learned potential (PET-OMat) gave DFT its first guesses, and found no other low minimum by pushing the atoms around this vacancy. From the undistorted crystal, DFT reached the same energy. Also relaxed: La2, 0.15 eV higher (its largest move is Ru's 0.63 Å and its shortest new contact is La–Ru at 2.72 Å); La1, 0.16 eV higher (its largest move is La's 0.32 Å). That comparison is only on the relaxation's coarser k-points."]}, "run_times": {"this_property": ["The learned potential PET-OMat, relaxations of a supercell with a vacancy (55 atoms, 3 defect positions): 30 s on 16 vCPUs (Intel Xeon).", "r²SCAN relaxation in a fixed cell, 7 runs (12 k-points): from 89 s (55 atoms, 5 steps) to 2.9 min (55 atoms, 7 steps) on 16 vCPUs (AMD EPYC), summing to 17 min.", "r²SCAN single point, 17 runs: from 54 s (55 atoms, 12 k-points) to 10 min (55 atoms, 12 k-points, spin-polarised) on 16 vCPUs (AMD EPYC), summing to 87 min.", "r²SCAN single point (14 atoms, 48 k-points): 49 s on 4 vCPUs (AMD EPYC).", "Together these used 28 vCPU-hours.", "Its runs, timed or not, include those on the perfect crystal, but not any shared ones behind its element's energy."]}}